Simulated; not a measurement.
{"formula": "Y2AuGe2", "space_group": "P4/mbm", "property": "Mössbauer parameters", "of": {"nucleus": "197Au"}, "method": {"name": "r²SCAN", "program": "dft", "known_error": "Those of linear gold(I) were 11 to 38% too small, and those of square-planar gold(III) up to 1.9 mm/s off, most of all where the measured one is near zero."}, "notes": ["Spin–orbit coupling is left out, which can move the gradients at and beside Au. In our tests it moved some heavy elements' by next to nothing, and Bi's in Bi₂Se₃ by over half."], "structure": {"cell": {"a": 7.064, "c": 4.272}, "sites": [["Y", "4g", 0.1756, 0.6756, 0], ["Au", "2b", 0, 0, 0.5], ["Ge", "4h", 0.3728, 0.8728, 0.5]], "relaxed_in": "r²SCAN", "starting_structure": "a calculated one from the Alexandria database"}, "values": {"sites": {"Au": {"isomer_shift_mm_per_s": null, "quadrupole_splitting_mm_per_s": -0.34, "Vzz_1e21_V_per_m2": -3.19, "asymmetry": 0, "Vzz_axis": "along c"}}}, "ground_state": {"method": "r²SCAN", "program": "dft", "energy_above_hull_meV_per_atom": 62, "magnetic_order": "none"}, "notes_on_the_results": {"notes": ["The parameters are for atoms at rest. Velocities are for the γ ray of 77.3 keV. The splitting has the sign of eQVzz, for the ground level's tabulated quadrupole moment Q of +547 mb (Stone, IAEA, INDC(NDS)-0833, 2021).", "At Au the isomer shift comes out as +1.76 mm/s.", "By Löwdin's projections in the DFT code, Au's d orbitals hold 9.59 electrons, and dxy + dx²−y² − (dxz + dyz)/2 − dz² is −0.05, with z along the axis of Vzz. These counts move charge from anions to cations, so they compare only between sites with like neighbours, and to about 0.03 electron. A positive imbalance makes Vzz more positive, but uneven p orbitals, which aren't counted, often outweigh it.", "The isomer shift is against a source in Pt, from the density at the nucleus by a straight line that is fitted to the measured shifts of 12 sites. It misses those by nearly a fifth of their range, so the shift isn't given as a value."]}, "run_times": {"this_property": ["r²SCAN single point with electric field gradients (10 atoms, 1,944 k-points): 66 s on 4 vCPUs (Intel Xeon).", "r²SCAN single point with electric field gradients on a coarser k-mesh as a check (10 atoms, 882 k-points): 27 s on 4 vCPUs (Intel Xeon).", "r²SCAN single point (10 atoms, 400 k-points): 25 s on 4 vCPUs (Intel Xeon).", "Together these used 7.9 vCPU-minutes."]}}